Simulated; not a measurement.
{"formula": "Ra2Cu(PO4)2", "space_group": "C2/m", "property": "band gap", "method": {"name": "HSE06, without phonons or spin–orbit coupling, but for the values that name the coupling", "program": "dft", "known_error": "In our tests on nine magnetic oxides of copper, HSE06's gap was always wider than the measured one, by 1.4 eV on average."}, "notes": ["Whether the gap is direct is judged in the zone of the magnetic cell, which is twice as large as the crystal's primitive cell and folds its bands.", "Excitations within a partly filled d shell can absorb light far below this gap.", "That is with the moments along c, and is only an estimate, since a magnet's band edges may be other states in the two methods.", "The remaining notes are on the crystal's structure and ground state.", "Nearly all the compounds of Ra from which the hull is built are copies of like elements' compounds, so a missing competing phase is likelier than usual.", "r²SCAN can choose the wrong magnetic order, or give one to a crystal that really has none."], "structure": {"cell": {"a": 12.575, "b": 5.171, "c": 7.05, "beta": 105.46}, "sites": [["Ra", "4i", 0.3256, 0, 0.285], ["Cu", "2a", 0, 0, 0], ["P", "4i", 0.3718, 0, 0.8013], ["O", "4i", 0.2532, 0, 0.6658], ["O", "4i", 0.4548, 0, 0.6798], ["O", "8j", 0.1174, 0.2565, 0.0633]], "relaxed_in": "r²SCAN", "starting_structure": "a guess, made by putting other elements into another crystal's structure, with its cell estimated from like compounds, by learned potentials and a fit to DFT's volumes"}, "values": {"band_gap_eV": 4.15, "gap_type": "indirect", "least_direct_gap_eV": 4.18, "band_gap_with_spin_orbit_eV": 4.14, "sizes_of_the_largest_moments_within_atomic_spheres_μB": {"Cu": 0.76}}, "ground_state": {"method": "r²SCAN", "program": "dft", "energy_above_hull_meV_per_atom": 0, "band_gap_eV": 1.88, "band_gap_with_spin_orbit_eV": 1.88, "magnetic_order": "antiferromagnetic"}, "notes_on_the_results": {"notes": ["The gap with spin–orbit coupling is HSE06's, less the 0.01 eV that the coupling takes from the gap in r²SCAN on this structure."]}, "run_times": {"this_property": ["HSE06 single point with band energies (26 atoms, 12 k-points, bands at 1 k-point, spin-polarised): 32 s on 32 vCPUs (Intel Xeon)."]}}